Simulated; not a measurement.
{"formula": "MgZrNi2Bi2", "space_group": "I-42d", "property": "piezoelectric response", "method": {"name": "r²SCAN, from the Berry phases and stresses of strained cells, the Born charges and the vibrations at Γ, at 0 K", "program": "dft", "known_error": "In our tests of r²SCAN on three crystals like wurtzite, d₃₃ was 2 to 20% from the measured one, and a soft crystal's coefficients, or those whose electrons' and atoms' parts largely cancel, can be much further off."}, "notes": ["The coefficients are the independent ones of one domain, in Voigt's notation, with x along a and y in the plane of a and b. e is for a held strain, and d for a free crystal. Both change sign in the inverted crystal.", "The values leave out spin–orbit coupling.", "The remaining notes are on the crystal's structure and ground state.", "Without spin–orbit coupling, the gap in r²SCAN of a compound of Pb, Bi or Po can be far wider than the real one, as it is in PbTe and Bi₂Te₃."], "caution": "Some of these results are doubtful; see the notes after them.", "structure": {"cell": {"a": 6.218, "c": 12.434}, "sites": [["Mg", "4a", 0, 0, 0], ["Zr", "4b", 0, 0, 0.5], ["Ni", "8d", 0.2651, 0.25, 0.125], ["Bi", "8c", 0, 0, 0.2447]], "relaxed_in": "r²SCAN", "starting_structure": "a calculated one from the Open Quantum Materials Database"}, "values": {"largest_longitudinal_e_C_per_m2": 0.06, "largest_longitudinal_d_pC_per_N": 0.6, "largest_shear_d_pC_per_N": 2.0, "size_of_hydrostatic_d_pC_per_N": 0.0, "largest_longitudinal_g_mV_m_per_N": 2.1, "largest_thickness_coupling_k2_percent": 0.0, "largest_shear_thickness_coupling_k2_percent": 0.0, "largest_clamped_film_e31f_C_per_m2": 0.1, "largest_harvesting_figure_GPa": 0.04, "e_C_per_m2": {"e14": 0.02, "e36": 0.1}, "d_pC_per_N": {"d14": 0.4, "d36": 2.0}, "elastic_constants_GPa": {"C11": 184, "C12": 57.3, "C13": 54.5, "C33": 181, "C44": 54.7, "C66": 50.7}}, "ground_state": {"method": "r²SCAN", "program": "dft", "energy_above_hull_meV_per_atom": 0, "magnetic_order": "none"}, "notes_on_the_results": {"notes": ["The longitudinal e is largest in size along (x, y, z) = (0.58, 0.58, 0.58), at +0.06 C/m². Of that, +0.10 comes from the electrons with the atoms held, and −0.04 from the atoms' shifts.", "A plate's most nearly longitudinal thickness vibration has a coupling k² of under 0.1%, however the plate is cut. A shear thickness vibration's k² is under 0.1% in any cut.", "In a film that its substrate holds in the plane, the transverse coefficient e₃₁,f, which is the charge on its faces for a stretch in the plane, is up to 0.10 C/m² in size, with the film's normal along (x, y, z) = (0.31, 0.31, 0.90). With that normal, e₃₁,f is −0.10 C/m² for a stretch along (x, y, z) = (0.71, −0.71, 0.00), against +0.05 for one across that. Of the −0.10, −0.15 comes from the electrons with the atoms held, and +0.05 from the atoms' shifts. The harvesting figure e₃₁,f²/ε is under 0.1 GPa.", "In size, the largest longitudinal d is 0.6 pC/N, along (x, y, z) = (0.58, 0.58, 0.58). The largest voltage coefficient g of a plate with electrodes on its faces, which is d over the free crystal's permittivity, both along its normal, is 2.1 mV m/N, along (x, y, z) = (0.58, 0.58, 0.58). The largest shear coefficient of any cut is 2.0 pC/N in size, with the field along c, and the shear in the plane normal to the field. The crystal isn't polar, so an equal pressure on all sides gives no polarisation.", "A run warned that its k-mesh is coarse for the Berry phase, since the states at two neighbouring points overlap by only 0.78. So e and the figures that follow from it may be off, by an amount that we haven't tested."]}, "run_times": {"this_property": ["r²SCAN DFPT Γ-point phonons, permittivity and Born charges with their ground state (12 atoms, 144 k-points, 10×10×10 k-mesh for the density and further k-points of its own for the field's response): 2.4 min on 16 vCPUs (Intel Xeon).", "r²SCAN single point with Berry-phase polarisation (12 atoms, 8×8×8 k-mesh): 91 s on 4 vCPUs (Intel Xeon).", "r²SCAN single point with Berry-phase polarisation, 4 runs (12 atoms, 8×8×8 k-mesh): 37 to 51 s each on 16 vCPUs (Intel Xeon), summing to 2.8 min.", "Together these used 89 vCPU-minutes."]}}